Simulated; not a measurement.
{"formula": "Ni12InSb3", "space_group": "P4/mmm", "property": "plasma frequency and Fermi velocity", "method": {"name": "r²SCAN", "program": "The DFT code and BoltzTraP2 26.3.1", "known_error": "In our tests on 28 metals, its plasma frequencies missed the measured ones by 13% in the median and were mostly too high, most of all in the magnets Fe and FeSn, at 1.7 and 2.6 times the measured."}, "notes": ["BoltzTraP2 interpolated the bands from 670 irreducible k-points. The sums over the Fermi surface are at 300 K, without spin–orbit coupling. The plasma frequency is Drude's, unscreened. All electrons are taken to have one mean free path λ, which isn't calculated. Correlations that make electrons heavier are left out."], "values": {"plasma_frequency_eV": 2.7, "rms_fermi_velocity_1e5_m_per_s": 2.53, "resistivity_times_mean_free_path_1e-16_ohm_m2": 18.6, "lowest_plasma_frequency_eV": 2.08, "highest_plasma_frequency_eV": 2.96, "resistivity_times_mean_free_path_along_best_axis_1e-16_ohm_m2": 15.4, "resistivity_times_mean_free_path_along_worst_axis_1e-16_ohm_m2": 31.7}, "structure": {"cell": {"a": 3.694, "c": 14.728}, "sites": [["Ni", "1a", 0, 0, 0], ["Ni", "1b", 0, 0, 0.5], ["Ni", "2g", 0, 0, 0.2535], ["Ni", "4i", 0, 0.5, 0.1273], ["Ni", "4i", 0, 0.5, 0.3755], ["In", "1c", 0.5, 0.5, 0], ["Sb", "1d", 0.5, 0.5, 0.5], ["Sb", "2h", 0.5, 0.5, 0.248]], "relaxed_in": "r²SCAN", "starting_structure": "a calculated one from the Alexandria database"}, "ground_state": {"method": "r²SCAN", "program": "dft", "energy_above_hull_meV_per_atom": 34, "magnetic_order": "none"}, "notes_on_the_results": {"notes": ["The plasma frequency is 2.96 eV in the ab plane and 2.08 along c, with a root mean square of 2.70. On their own k-mesh, these sums have 0.55 states per eV and atom at the Fermi level.", "The resistivity times λ is 15.4 × 10⁻¹⁶ Ω m² in the ab plane and 31.7 along c, with a harmonic mean of 18.6."]}, "run_times": {"this_property": ["r²SCAN single point with band energies, 8 runs (16 atoms, 256 k-points): from 17 s (bands at 56 k-points) to 55 s (bands at 320 k-points) on 16 vCPUs (Intel Xeon), summing to 5.1 min.", "BoltzTraP2, band interpolation and Boltzmann transport, 4 runs (16 atoms, 13 bands): from 4 s (56 irreducible k-points) to 8 s (670 irreducible k-points) on 4 vCPUs (AMD EPYC), summing to 21 s.", "Together these used 84 vCPU-minutes."]}}